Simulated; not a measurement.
{"formula": "MnPtAl", "space_group": "P6_3/mmc", "property": "relaxed structure and formation energy", "method": {"name": "r²SCAN", "program": "our DFT code", "known_error": "On magnetic metals in our tests, it missed measured formation enthalpies by 0.08 eV per atom and volumes by 2% on average. Its competing phases and elements may have used any of our builds. Put on one zero, their energies agreed within 0.13 meV per atom in nine of ten, but about one magnetic run in fifty ended in another state."}, "notes": ["A learned potential took the relaxation's first steps, and DFT finished it. No distortion of lower symmetry was looked for, except any that an order of spins or orbitals brings, so the crystal may be unstable against one.", "The values with spin–orbit coupling rest on a further run, with no atom moved and the spins started along c. All the others leave it out. In our tests on six compounds, our DFT code and VASP differed by 0.01 eV per atom on average in the coupling's effect on the formation energy.", "The hull is built from a list of measured and predicted phases of these elements, in the same method. Most of those were relaxed by a learned potential and then loosely by DFT, which in a few left the potential's cell as it was.", "In our tests the cohesive energies of 22 transition metals missed by 0.4 eV per atom on average, and a compound carries its elements' errors in proportion.", "The states at the Fermi level are averaged over about 0.1 eV.", "The formation energy is relative to antiferromagnetic δ-Mn (lower in r²SCAN than its usual form), fcc Pt and fcc Al.", "Our list of phases has no other structure of this formula, so none was compared.", "r²SCAN can give a metal moments that are too large, or that the real one lacks, and can choose the wrong order.", "r²SCAN's large moments on Mn made several metals' volumes over 5% too large in our tests."], "caution": "Some of these results are doubtful; see the notes after them.", "structure": {"cell": {"a": 4.33, "c": 5.504}, "sites": [["Mn", "2a", 0, 0, 0], ["Pt", "2c", "1/3", "2/3", 0.25], ["Al", "2d", "1/3", "2/3", 0.75]], "relaxed_in": "r²SCAN", "before_relaxation": {"source": "a calculated one from the Open Quantum Materials Database", "space_group": "Pnma", "cell": {"a": 5.306, "b": 4.132, "c": 7.869}, "sites": [["Mn", "4c", 0.0585, 0.25, 0.2383], ["Pt", "4c", 0.1876, 0.25, 0.5704], ["Al", "4c", 0.1872, 0.25, 0.8997]]}}, "values": {"formation_energy_eV_per_atom": -0.828, "energy_above_hull_meV_per_atom": 0, "cohesive_energy_eV_per_atom": 5.0, "band_gap_eV": 0.0, "states_at_fermi_level_per_eV_per_atom": 0.31, "unenhanced_sommerfeld_coefficient_mJ_per_K2_per_mol_of_atoms": 0.74, "density_g_per_cm3": 10.29, "volume_Å3_per_atom": 14.9, "magnetic_order": "ferromagnetic", "kind_of_order_is_decided_in_this_method": false, "net_moment_μB_per_formula_unit": 4.0, "formation_energy_with_spin_orbit_eV_per_atom": -0.812, "band_gap_with_spin_orbit_eV": 0.0, "states_at_fermi_level_with_spin_orbit_per_eV_per_atom": 0.32, "dimensions_of_bonding": 3, "is_polar": false, "nearest_neighbours_Å": {"Pt–Al": 2.5, "Mn–Mn": 2.75}, "neighbours": {"Mn": "2 Mn at 2.75 Å, 6 Pt at 2.85 Å and 6 Al at 2.85 Å", "Pt": "5 Al (3 at 2.50 and 2 at 2.75 Å) and 6 Mn at 2.85 Å", "Al": "5 Pt (3 at 2.50 and 2 at 2.75 Å) and 6 Mn at 2.85 Å"}, "shortest_distances_of_other_pairs_Å": {"Pt–Pt": 3.72, "Al–Al": 3.72}, "lowest_mixture_of_other_formulas": [{"formula": "Pt2Al3", "space_group": "P-3m1", "share_of_atoms": 0.556, "formation_energy_eV_per_atom": -1.083, "structure_is_from": "the Materials Project"}, {"formula": "Mn3Pt", "space_group": "I4/mmm", "share_of_atoms": 0.444, "formation_energy_eV_per_atom": -0.479, "structure_is_by_analogy": true}], "energy_above_that_mixture_meV_per_atom": -14}, "measured": ["The measured magnetic order is antiferromagnetic, by neutron diffraction (Brück et al., Journal of Magnetism and Magnetic Materials, 1996).", "The measured Néel temperature is 300 K, by neutron diffraction (Brück et al., Journal of Magnetism and Magnetic Materials, 1996).", "The measured direction of the moments is in the basal plane, below 300 K, by neutron diffraction (Brück et al., Journal of Magnetism and Magnetic Materials, 1996).", "A real order can be non-collinear, or repeat over a longer distance than any of the few arrangements that are calculated."], "notes_on_the_results": {"notes": ["The crystal's relaxation began in space group Pnma with 12 atoms in the primitive cell, and ended within 0.03 Å of the higher symmetry of space group P6_3/mmc.", "The relaxed crystal is itself among the listed phases, one from the Materials Project, and the Materials Project or the COD lists a sample in that entry's space group, which needn't be the relaxed crystal's.", "The magnetic order is undecided, since the lowest states are too close to rank with confidence."]}, "run_times": {"relaxation_and_ground_state": ["The learned potential PET-OMat, first guess at the structure, which DFT may not use (12 atoms): 7 s on 4 vCPUs (AMD EPYC).", "Our DFT code, r²SCAN single point, 7 runs (spin-polarised): from 14 s (12 atoms, 48 k-points) to 32 s (12 atoms, 180 k-points, light settings) on 4 vCPUs (Intel Xeon), summing to 3.2 min.", "Our DFT code, r²SCAN single point, 11 runs (spin-polarised): from 12 s (12 atoms, 180 k-points, light settings) to 56 s (24 atoms, 96 k-points, light settings) on 16 vCPUs, summing to 5.0 min.", "Our DFT code, r²SCAN relaxation, 7 runs (12 atoms, spin-polarised): from 21 s (224 k-points, 3 steps) to 39 s (224 k-points, 6 steps) on 16 vCPUs (Intel Xeon), summing to 3.7 min.", "Our DFT code, r²SCAN single point with band energies (6 atoms, 960 k-points, bands at 382 k-points, spin-polarised): 23 s on 16 vCPUs (Intel Xeon).", "Our DFT code, r²SCAN single point with density of states (6 atoms, 256 k-points, 2,048-point k-mesh for the density of states, spin-polarised): 11 s on 16 vCPUs (Intel Xeon).", "Our DFT code, r²SCAN+SOC single point with density of states (6 atoms, 256 k-points, 2,048-point k-mesh for the density of states): 44 s on 16 vCPUs (Intel Xeon).", "Together these used 2.9 vCPU-hours."]}}